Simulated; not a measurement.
{"material": "amorphous Sn₃₈Zn₃₇Ga₂₅ oxide", "family": "amorphous oxide semiconductors", "design": {"base": "Zn", "second": "Sn", "second_percent": 38, "third": "Ga", "third_percent": 25, "fourth": null, "fourth_percent": 0}, "nominal_atomic_percent": {"Ga": 9.98, "O": 60.08, "Sn": 15.17, "Zn": 14.77}, "method": "The learned potential PET-MAD-S 1.6 cooled 6 melts of about 100 atoms (starting temperature 3200 to 3600 K) at 71 to 80 K/ps, with its pressure corrected to DFT's, to 45% of their starting temperature, and then to 300 K in a few ps. r²SCAN+rVV10 then relaxed each glass's atoms and volume at 0 K. Springs kept the hot anions from pairing. So fast a quench leaves more disorder than a real glass has, and the composition may really crystallise or unmix. VASP then calculated the cells in r²SCAN+rVV10 at one k-point, without spin. A cell counts as relaxed if no force is over 0.15 eV/Å. A learned potential proposes how the ions follow a strain or a field, and directions in which it slides are pinned. That can leave one cell's modulus a fifth too high. The moduli are Voigt's averages, an upper bound. Neighbours are counted within 1.32 times the cation's usual distance to its three nearest anions, and their means are over the cations. The mean bond length averages each kind of bond's median. The formation energy is from the elements' crystals and molecules, whose runs had their own cutoff and k-meshes, with no correction. The electrons' responses are plain r²SCAN's. ε∞ is from our DFT code, by perturbation theory on a 3×3×3 mesh, with the cells as VASP had relaxed them. The ions' part of κ is VASP's, with Born charges from a finite field at one k-point. The spectrum is VASP's, of independent electrons on a 3×3×3 mesh, with the empty bands raised by HSE06's shift. Tauc's line is fitted where α is 30,000 to 200,000 per cm, and no gap is given where it ends well below the cells' lowest transitions. The index is at 633 nm, from our DFT code's ε∞, with that spectrum's dispersion.", "check_against_measurements": {"summary": "Against measurements on dense films and bulk glasses of oxides and oxynitrides, this method's mean error, and its root-mean-square error in a change, were: density 1% low and 5% (45 cases); Young's modulus 18% low and 21% (29 cases); index 1% high and 3% (34 cases); dielectric constant κ 3% low and 37% (76 cases); Tauc gap 13% low and 23% (31 cases, and 1 with no value). Over amorphous materials of all sorts, they were 1% high and 2% for 50 bond lengths, and 1% high and 13% for 53 coordination numbers. No formation energy or thermal conductivity was compared. Those cases had ε∞ from VASP's finite field at one k-point, so the index and κ with our DFT code's ε∞ haven't been compared with measurements.", "properties": {"density": {"bar": "met", "least_change_taken_as_resolved": "12%"}, "Young's modulus": {"bar": "missed, with an error in a change of 21% (23% among films), against a bar of 11% and 64% for predicting no change", "least_change_taken_as_resolved": "26%"}, "refractive index": {"bar": "missed, with an error in a change of 4.1% among films, against a bar of 3.5% and 19% for predicting no change", "least_change_taken_as_resolved": "7%"}, "dielectric constant κ": {"bar": "missed, with an error in a change of 37% (45% among films), against a bar of 15% and 90% for predicting no change", "least_change_taken_as_resolved": "57%"}, "mean bond length": {"bar": "missed, with an error in a change of 2.7% among films, against a bar of 2% and 22% for predicting no change", "least_change_taken_as_resolved": "4%"}, "mean coordination number": {"bar": "missed, with an error in a change of 13% (15% among films), against a bar of 10% and 69% for predicting no change", "least_change_taken_as_resolved": "17%"}}}, "density_g_per_cm3": {"mean": 6.083, "standard_error": 0.022, "cells": 6}, "youngs_modulus_gpa": {"mean": 109.846, "standard_error": 5.353, "cells": 6}, "refractive_index": {"mean": 2.078, "standard_error": 0.003, "cells": 4}, "static_dielectric_constant": {"mean": 15.827, "standard_error": 0.937, "cells": 4}, "mean_coordination": {"mean": 5.075, "standard_error": 0.022, "cells": 6}, "mean_bond_length_angstrom": {"mean": 2.008, "standard_error": 0.002, "cells": 6}, "formation_energy_ev_per_atom": {"mean": -1.77, "standard_error": 0.005, "cells": 6}, "reuss_lower_bound_on_youngs_modulus_gpa": 92.038, "neighbours": {"Ga": {"O": {"number": 4.633, "median_distance_angstrom": 1.892}}, "O": {"Ga": {"number": 0.77, "median_distance_angstrom": 1.892}, "Sn": {"number": 1.463, "median_distance_angstrom": 2.063}, "Zn": {"number": 1.141, "median_distance_angstrom": 2.016}}, "Sn": {"O": {"number": 5.802, "median_distance_angstrom": 2.063}}, "Zn": {"O": {"number": 4.629, "median_distance_angstrom": 2.016}}}, "notes_on_the_results": {"remarks": ["HSE06's highest filled and lowest empty levels at Γ, which may be a defect's, lie 2.66, 2.44, 2.63, 2.67 eV apart in the cells. It puts the six levels on each side of the gap 1.21 eV further apart, on average, than r²SCAN does.", "No Tauc gap is given, since the fitted line ends below the cells' lowest transitions.", "The cells' own indices are 2.083, 2.072, 2.075, 2.082, and those cells' mean density is 6.082 g/cm³."]}, "run_times": ["r²SCAN response to a field in our DFT code, 4 runs (98 to 100 atoms): 29 to 42 s each on one H100."]}